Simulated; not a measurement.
{"formula": "Ce2BiH3", "space_group": "C2/m", "property": "a calculation that gave no result", "of": {"calculation": "an absorption spectrum", "settings": {"gap": "HSE06", "wavelength": 589, "thickness": 500}}, "method": {"name": "an absorption spectrum, for the crystal as relaxed in r²SCAN", "program": "dft"}, "notes": ["The remaining notes are on the crystal's structure and ground state.", "r²SCAN leaves the 4f electron of trivalent Ce at the Fermi level, which can make an insulator a metal. A partly filled 4f shell has several states in r²SCAN, and a calculation can end in one that is up to 0.1 eV per atom above the lowest.", "The ground state leaves out spin–orbit coupling, which may narrow or close its gap.", "Beside the open 4f shell of trivalent Ce, Eu or Yb, the gap in r²SCAN usually opens at the 4f levels, and was 4 to 8 times too narrow in our tests on five oxides.", "r²SCAN can choose the wrong magnetic order, or give one to a crystal that really has none."], "structure": {"cell": {"a": 15.786, "b": 4.146, "c": 7.454, "beta": 114.79}, "sites": [["Ce", "4i", 0.0266, 0, 0.2632], ["Ce", "4i", 0.3005, 0, 0.3256], ["Bi", "4i", 0.3651, 0, 0.9476], ["H", "4i", 0.0944, 0, 0.6188], ["H", "4i", 0.1914, 0, 0.4728], ["H", "4i", 0.4425, 0, 0.5918]], "relaxed_in": "r²SCAN", "starting_structure": "a calculated one from the Open Quantum Materials Database"}, "ground_state": {"method": "r²SCAN", "program": "dft", "energy_above_hull_meV_per_atom": 22, "magnetic_order": "ferromagnetic"}, "notes_on_the_results": {"notes": ["The electrons settled in another state when the spectrum was calculated."]}, "run_times": {"this_calculation": ["r²SCAN single point with independent-particle optics (12 atoms, 450 k-points, 1 k-point for the optics, 63 empty bands, spin-polarised): 11 min on 16 vCPUs (Intel Xeon)."]}}